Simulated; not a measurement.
{"formula": "SrCu2O3", "space_group": "Cmmm", "property": "thermal expansion", "method": {"name": "the quasi-harmonic approximation to first order (Grüneisen's relation), by finite displacements in r²SCAN", "program": "The DFT code for the forces and stresses, with our own scripts for the phonons and their sums", "known_error": "In our test of r²SCAN on 31 insulators without moments, mostly simple and all bonded in three dimensions, the mean coefficient near 300 K was typically 9% from the measured one, and nine in ten were within 20%, while the seven whose axes were compared, all uniaxial, were typically 1 × 10⁻⁶/K off along an axis and 4 at worst, which a crystal that expands more may exceed."}, "notes": ["The phonons are frozen waves at 4 special wavevectors, in supercells of up to 72 atoms, with the crystal pulled and pushed by up to 0.8%.", "The modes and the stiffness are kept as at 0 K, so above 300 K a real crystal's coefficient usually rises further than these do.", "The full quasi-harmonic approximation, which lets the crystal soften as it swells, tends to overshoot in insulators. Here the full approximation takes each frequency as a straight line in the strain. In our test on seven cubic crystals, a fifth to a third of its rise over the first-order value came from that simplification.", "The listed modes are at the volume of 0 K, and their Grüneisen parameters are for pressure from all sides. A single mode's is less sure than a group's, above all at a low frequency.", "Left out are defects, melting and other changes of phase, and any anharmonicity beyond the modes' shift with strain.", "The spins are held in their order of 0 K at every temperature, so the change of volume as that order is lost, as in Invar, is left out too, as is their heat capacity.", "Heat's excitation of an ion's low-lying d or f levels isn't calculated, so where such levels are unequally filled the axes can be far off.", "A mean coefficient is over the directions, and at one temperature unless a range is named. The bulk moduli are Reuss's bound. Those at 0 and 300 K are the static lattice's at those temperatures' volumes, so they have only the softening that comes from swelling. The modes are grouped by frequency, and their Grüneisen parameters are weighted by heat capacity. Those, the thermal pressures and any compliances are at the volume of 0 K with zero-point motion, and the mean coefficient is the thermal pressure over three times the modulus there.", "Wavevectors q are in the reciprocal axes of the conventional cell.", "The remaining notes are on the crystal's structure and ground state.", "The measured crystal that matches it was made under high pressure, and may be only metastable at normal pressure.", "r²SCAN can choose the wrong magnetic order, or give one to a crystal that really has none."], "caution": "Some of these results are doubtful; see the notes after them.", "values": {"mean_linear_expansion_at_300_K_1e-6_per_K": 11.5, "expansion_by_axis_at_300_K_1e-6_per_K": {"a": 8.8, "b": 2.3, "c": 23}, "thermal_pressure_by_axis_at_300_K_MPa_per_K": {"a": 3.5, "b": 2.9, "c": 2.9}, "compliances_at_0_K_per_TPa": {"S11": 4.72, "S22": 4.56, "S33": 9.78, "S12": -2.19, "S13": -0.5, "S23": -1.1}, "mean_linear_expansion_by_temperature_1e-6_per_K": {"100 K": 5.8, "200 K": 9.9, "300 K": 11.5, "400 K": 12.3, "500 K": 12.7, "700 K": 13.0, "1000 K": null, "1300 K": null}, "mean_linear_expansion_from_300_to_1000_K_1e-6_per_K": null, "fully_quasi_harmonic_expansion_at_300_K_1e-6_per_K": 12.1, "mean_gruneisen_parameter_at_300_K": 1.15, "mean_frequency_by_third_of_the_modes_cm-1": {"lowest": 125, "middle": 241, "highest": 487}, "gruneisen_parameter_by_third_of_the_modes": {"lowest": 1.1, "middle": 1.2, "highest": 1.0}, "part_of_mean_expansion_by_third_of_the_modes_1e-6_per_K": {"lowest": 4.4, "middle": 4.5, "highest": 2.7}, "thermal_pressure_at_300_K_MPa_per_K": 3.0, "zero_point_swelling_percent_of_volume": 0.76, "volume_at_300_K_Å3_per_atom": 13.38, "density_at_300_K_g_per_cm3": 5.43, "static_bulk_modulus_GPa": 90, "bulk_modulus_at_0_K_GPa": 87, "bulk_modulus_at_300_K_GPa": 85, "heat_capacity_at_constant_pressure_at_300_K_J_per_K_mol_atoms": 21.1, "specific_heat_at_300_K_J_per_g_K": 0.482, "calculated_wavevectors": [{"at": "q = (1/6, 0, 1/6)", "percent_of_zone": 44.4, "modes_as_cm-1_and_gruneisen_parameter": [[63, 1.1], [66, 0.3], [86, 0.4], [89, 0.8], [102, 1.5], [114, 1.6], [123, 2.1], [138, -0.1], [144, 1.2], [145, 2.2], [158, 1.7], [162, 1.5], [168, 1.1], [191, 3.01], [192, 1.85], [210, 1.32], [210, 0.94], [235, 0.44], [236, 1.76], [243, 1.36], [247, 0.49], [270, 0.22], [286, 1.03], [290, 0.76], [315, 1.73], [336, 1.42], [432, 1.23], [478, 0.98], [494, 1.06], [509, 0.99], [527, 0.88], [540, 0.85], [545, 0.86], [582, 0.78], [603, 0.62], [624, 0.56]]}, {"at": "q = (1/2, 0, 1/6)", "percent_of_zone": 22.2, "modes_as_cm-1_and_gruneisen_parameter": [[108, 0.7], [109, 0.7], [114, 1.6], [115, 1.6], [129, 2.1], [129, 2.1], [133, 0.9], [133, 0.9], [158, 1.8], [159, 1.8], [182, 0.62], [186, 0.59], [189, 2.3], [189, 2.29], [212, 0.34], [213, 0.33], [218, 1.79], [220, 1.77], [246, 1.51], [246, 1.5], [281, 1.08], [286, 0.99], [287, 1.07], [290, 0.97], [327, 1.52], [328, 1.5], [390, 1.23], [390, 1.24], [435, 1.09], [437, 1.09], [523, 0.8], [525, 0.79], [553, 0.78], [556, 0.77], [597, 0.6], [599, 0.6]]}, {"at": "q = (1/6, 0, 1/2)", "percent_of_zone": 22.2, "modes_as_cm-1_and_gruneisen_parameter": [[65, -1.1], [91, 1.0], [93, 0.2], [101, -0.4], [114, 1.5], [129, 1.3], [133, 1.8], [136, 1.6], [140, 2.5], [150, 0.4], [151, 0.7], [164, 1.7], [187, 1.65], [197, 2.26], [231, 0.43], [242, 1.31], [243, 0.44], [247, 1.1], [250, 2.2], [257, 1.58], [289, 0.57], [293, 0.48], [306, 1.75], [316, 1.77], [318, 1.68], [340, 0.99], [431, 1.23], [470, 1.06], [478, 1.0], [495, 0.87], [524, 0.87], [535, 0.85], [541, 0.84], [560, 0.8], [598, 0.61], [617, 0.57]]}, {"at": "q = (1/2, 0, 1/2)", "percent_of_zone": 11.1, "modes_as_cm-1_and_gruneisen_parameter": [[98, -0.8], [98, -0.8], [114, 1.3], [114, 1.3], [135, 0.7], [135, 0.7], [164, 1.8], [164, 1.8], [169, 2.2], [169, 2.2], [182, 0.58], [186, 0.57], [204, 2.12], [208, 2.11], [234, 2.45], [235, 2.44], [243, 0.92], [243, 0.9], [275, 1.16], [275, 1.16], [276, 0.94], [279, 1.09], [280, 0.92], [284, 1.09], [298, 1.34], [299, 1.28], [389, 1.24], [389, 1.24], [422, 1.05], [424, 1.04], [525, 0.8], [527, 0.8], [534, 0.72], [537, 0.71], [593, 0.58], [595, 0.58]]}]}, "structure": {"cell": {"a": 3.919, "b": 11.526, "c": 3.505}, "sites": [["Sr", "2a", 0, 0, 0], ["Cu", "4j", 0, 0.3347, 0.5], ["O", "2c", 0.5, 0, 0.5], ["O", "4j", 0, 0.1703, 0.5]], "relaxed_in": "r²SCAN", "starting_structure": "a calculated one from the Materials Project"}, "ground_state": {"method": "r²SCAN", "program": "dft", "energy_above_hull_meV_per_atom": 8, "magnetic_order": "antiferromagnetic"}, "notes_on_the_results": {"notes": ["As a check, a set that samples the zone more coarsely (one special wavevector, in a supercell of 48 atoms) gives a mean coefficient of 11.7 × 10⁻⁶/K and a mean Grüneisen parameter of 1.17, both at 300 K. Along an axis the two sets' coefficients differ by up to 0.4 × 10⁻⁶/K. Both sets were chosen by the learned potential PET-OMat, which gives 11.1 × 10⁻⁶/K for the mean coefficient at 300 K, on a structure that the potential relaxed and DFT didn't.", "By 1000 K its length along an axis has changed by over 1.7%, beyond which this first-order theory isn't trusted. At face value, and if the crystal stays solid, its mean coefficients in 10⁻⁶/K are 13.2 at 1000 K, 13.3 at 1300 K and an average of 12.8 from 300 to 1000 K, none of which is counted as a result.", "In the coarser set of wavevectors, the Grüneisen parameters of the groups of modes differ by up to 0.13, and their mean frequencies by up to 2%.", "Modes with a negative Grüneisen parameter cancel 2% of what the rest adds to the mean coefficient. In the coarser set that share is 0%.", "In DFT the crystal has no imaginary mode at the wavevectors that were calculated for these numbers, near the volume that zero-point motion gives it. It is stable throughout the zone in the learned potential PET-OMat, on a structure that the potential relaxed and DFT didn't.", "The modes are counted in a larger cell than the crystal's primitive one, so each listed wavevector also has those that are folded onto it.", "A separate calculation of its harmonic spectrum, by frozen waves, found no imaginary mode at its own wavevectors.", "The remaining notes are on the crystal's structure and ground state.", "The crystal's relaxation began in space group Pmmn with 12 atoms in the primitive cell, and ended within 0.03 Å of the higher symmetry of space group Cmmm.", "Without a U, the gap in r²SCAN of a compound with moments on an open d shell can be several times too narrow."]}, "run_times": {"this_property": ["The learned potential PET-OMat, relaxation, and quasi-harmonic phonons in supercells (12-atom unit cell): 1.8 min on 4 vCPUs (AMD EPYC).", "r²SCAN single point (24 atoms, 72 k-points, spin-polarised): 17 s on 16 vCPUs (AMD EPYC).", "r²SCAN single point, 243 runs (spin-polarised): from 8 s (24 atoms, 72 k-points) to 3.6 min (72 atoms, 24 k-points) on 16 vCPUs (AMD EPYC), summing to 7.4 h.", "Together these used 119 vCPU-hours."]}}